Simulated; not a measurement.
{"formula": "MgRh2In", "space_group": "P4/mmm", "property": "Bader charges", "method": {"name": "r²SCAN, with Bader's analysis of the density", "program": "our DFT code", "known_error": "In our tests on over 100 crystals, our DFT code's and VASP's mean charges of an element differed by 0.01 e in the median, and by about 0.3 e at most, in perchlorates, where our DFT code's match a calculation with all the electrons."}, "notes": ["A Bader charge is not an oxidation state: in a salt it's usually smaller, and in an alloy it also counts how the atoms share the space.", "Our own script averages the atoms' charges, and gives any maximum of the density on a bond between two like atoms of a non-metal or metalloid to those atoms.", "Electrons between the atoms, as in an electride, count as an atom's unless the density has a maximum there."], "values": {"mean_charges_e": {"Mg": 1.6, "Rh": -1.07, "In": 0.54}, "mean_basin_volumes_Å3": {"Mg": 5.2, "Rh": 20.9, "In": 15.3}}, "structure": {"cell": {"a": 4.437, "c": 3.167}, "sites": [["Mg", "1a", 0, 0, 0], ["Rh", "2e", 0, 0.5, 0.5], ["In", "1c", 0.5, 0.5, 0]], "relaxed_in": "r²SCAN", "starting_structure": "a calculated one from the Open Quantum Materials Database"}, "ground_state": {"method": "r²SCAN", "program": "our DFT code", "energy_above_hull_meV_per_atom": 12, "magnetic_order": "none"}, "notes_on_the_results": {"notes": ["The remaining notes are on the crystal's structure and ground state.", "The crystal lies 12 meV per atom above another structure of this formula, one from the Materials Project in space group Fm-3m."]}, "run_times": {"this_property": ["Our DFT code, r²SCAN single point with Bader charges (4 atoms, 3,328 k-points): 20 s on 4 vCPUs (AMD EPYC)."]}}